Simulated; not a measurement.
{"formula": "Bi2Te3", "space_group": "R-3m", "property": "a dopant's or impurity's charge states, levels and formation energy", "of": {"defect": "Na on Bi's site"}, "series": ["Guests on Bi's site in Bi2Te3 (R-3m)", "Na on Bi's site in different crystals"], "results": {"r²SCAN+rVV10": {"method": {"name": "r²SCAN+rVV10 supercell at one k-point, searched from several starting structures in PBEsol, corrected for its size, and set against HSE06's band edges, with the energies of the states that are stable or nearly so from a larger supercell of 95 atoms at four k-points", "program": "VASP 6.6.1 for the supercells and the alignment of the band edges, and our DFT code for the host's permittivities, gap in HSE06 and competing phases, with our own scripts for the search, the relaxations and the size correction", "known_error": "As it's run here, against 16 measured levels of s and p elements on a site (12 in Si or Ge), this method was 0.09 eV off on average, or 7% of the gap (34% at worst), where guessing mid-gap is 31% off. That passed our mark. It gave no value for 2 more. For impurities of all sorts it missed our pass mark in Ge, since it lacked over a fifth of the levels and it often mistook the change from one guest to another: 29 levels were 24% of the gap off on average, and mostly too high. The tests of the method as it's run here weren't blind: the calculation, and our rules for which values count, were refined after results on those cases had been seen, though nothing was fitted to them. Formation energies were checked only for 8 interstitial 3d metals in Si, and were 0.43 eV (16%) from measured ones on average, and mostly too low.", "formation_energies": "They are VASP's, all raised by 0.03 eV, which is our DFT code's difference from it on single points at a charge of −2, each with its own elements. That is because VASP's PAW files here are lighter."}, "values": {"host_band_gap_in_HSE06_eV": 0.84, "stable_charges": [0, -1, -2], "further_charges_may_be_stable": true, "transition_levels": [{"charges": "0/-1", "rests_on": "a hydrogen-like model with r²SCAN's band mass", "above_valence_band_eV": 0.0, "below_conduction_band_eV": 0.84, "kind": "shallow acceptor"}, {"charges": "-1/-2", "rests_on": "a hydrogen-like model with r²SCAN's band mass", "above_valence_band_eV": 0.0, "below_conduction_band_eV": 0.84, "kind": "shallow acceptor"}], "formation_energy_with_fermi_level_at_valence_band_top_eV": {"0": 1.24, "-1": 1.24, "-2": 1.25}, "formation_energy_with_fermi_level_in_mid_gap_eV": 0.4, "growth_for_these_energies": {"favours_the_defect": "most", "chemical_potentials_from_elements_at_0_K_eV": {"Na": -1.89, "Bi": -0.67}, "in_equilibrium_with": ["elemental Te", "solid NaBiTe₂ from the Materials Project"]}}, "bader_charges": {"method": "Bader's partition of r²SCAN+rVV10's density in our DFT code, on VASP's structures and spins, in units of e. They are usually much smaller than formal charges.", "by_the_cell's_charge": {"−2": {"guest": 0.83, "atom_that_it_replaces": 0.74, "nearest_neighbours": [{"element": "Te", "count": 6, "mean_charge": -0.66, "in_the_perfect_crystal": -0.54}]}}}, "second_code": {"method": "Our DFT code repeated the stable states in r²SCAN+rVV10 as single points on VASP's structures and spins, with its own PAW files and its own energies of the elements. It then searched each for a lower electronic state, with the spin free and the atoms held. The structures, the band edges, any change in a larger supercell and any hydrogen-like estimate are taken from the first calculation, so those aren't checked.", "formation_energy_from_the_elements_in_mid_gap": {"VASP_eV": -0.84, "dft_eV": -0.81, "difference_as_percent": 3.0}, "search_by_charge": {"−2": "It found no state more than 0.05 eV lower."}}}, "HSE06": {"method": {"name": "HSE06 supercell at one k-point, with the atoms relaxed from where r²SCAN+rVV10 left them after a search in PBEsol, and corrected for its size, with r²SCAN+rVV10's changes of energy in a larger supercell of 95 atoms at four k-points", "program": "Our DFT code, after the semilocal runs in VASP 6.6.1, with our own scripts for the search, the relaxations and the size correction", "known_error": "As it's run here, against 18 measured levels of s and p elements on a site (13 in Si or Ge), this method was 0.08 eV off on average, or 9% of the gap (36% at worst), and mostly too high, where guessing mid-gap is 32% off. That passed our mark. For impurities of all sorts it missed our pass mark in Ge, since it lacked over a fifth of the levels and it often mistook the change from one guest to another: 30 levels were 24% of the gap off on average, and mostly too high. The tests of the method as it's run here weren't blind: the calculation, and our rules for which values count, were refined after results on those cases had been seen, though nothing was fitted to them."}, "values": {"host_band_gap_eV": 0.86, "stable_charges": [0, -1, -2], "further_charges_may_be_stable": true, "transition_levels": [{"charges": "0/-1", "rests_on": "a hydrogen-like model with r²SCAN's band mass", "above_valence_band_eV": 0.0, "below_conduction_band_eV": 0.86, "kind": "shallow acceptor"}, {"charges": "-1/-2", "rests_on": "a hydrogen-like model with r²SCAN's band mass", "above_valence_band_eV": 0.0, "below_conduction_band_eV": 0.86, "kind": "shallow acceptor"}]}}, "DD-RSH-CAM": {"method": {"name": "DD-RSH-CAM supercell at one k-point, with the atoms relaxed from where r²SCAN+rVV10 left them after a search in PBEsol, and corrected for its size, with r²SCAN+rVV10's changes of energy in a larger supercell of 95 atoms at four k-points", "program": "Our DFT code, after the semilocal runs in VASP 6.6.1, with our own scripts for the search, the relaxations and the size correction", "known_error": "As it's run here, against 16 measured levels of s and p elements on a site (13 in Si or Ge), this method was 0.10 eV off on average, or 10% of the gap (42% at worst), and mostly too high, where guessing mid-gap is 31% off. That passed our mark. It gave no value for 2 more. For impurities of all sorts it missed our pass mark in Ge, since it lacked over a fifth of the levels and it often mistook the change from one guest to another: 30 levels were 23% of the gap off on average, and mostly too high. The tests of the method as it's run here weren't blind: the calculation, and our rules for which values count, were refined after results on those cases had been seen, though nothing was fitted to them."}, "values": {"host_band_gap_eV": 0.7, "stable_charges": [0, -1, -2], "further_charges_may_be_stable": true, "transition_levels": [{"charges": "0/-1", "rests_on": "a hydrogen-like model with r²SCAN's band mass", "above_valence_band_eV": 0.0, "below_conduction_band_eV": 0.7, "kind": "shallow acceptor"}, {"charges": "-1/-2", "rests_on": "a hydrogen-like model with r²SCAN's band mass", "above_valence_band_eV": 0.0, "below_conduction_band_eV": 0.7, "kind": "shallow acceptor"}]}}}, "agreement": "The functionals r²SCAN+rVV10, HSE06 and DD-RSH-CAM agree that this defect can turn negative (an acceptor level), and that it is stable at a charge of 0, −1 and −2. A level counts here however deep it is, and needn't dope the crystal. Further charges may be stable in each. Of the levels that can be compared, (0/−1) differs most: r²SCAN+rVV10, HSE06 and DD-RSH-CAM make it shallow by the same hydrogen-like model, and differ by under 1% of the gap. These results aren't independent: the hybrids start from r²SCAN+rVV10's structures and spins, or from each other's, and try no other charge, and r²SCAN+rVV10 takes HSE06's band edges.", "formation_energy_from_the_elements_in_mid_gap": {"about": "The guest comes from its element at 0 K, and any atom that it replaces returns to its own, so no compound limits their chemical potentials. The Fermi level is in the middle of HSE06's gap, and each method has its own lowest charge there. The elements have r²SCAN's structures and magnetic orders in each method, but for weak moments and moves worth under 0.05 eV, and any change that r²SCAN found in a larger supercell is added in each. Unless it's noted otherwise, the r²SCAN and rev-vdW-DF2 values are VASP's, shifted by our DFT code's difference from it on single points in r²SCAN. The HSE06 value comes from the same code and supercells as its levels, with no dispersion forces. The rev-vdW-DF2 value comes from single points in VASP on r²SCAN's structures and spins, at each charge within 0.5 eV of the lowest in r²SCAN. HSE06's and rev-vdW-DF2's formation energies haven't been checked against measurements.", "r²SCAN+rVV10": {"program": "VASP, shifted towards our DFT code", "charge": -2, "energy_eV": -0.81}, "HSE06": {"program": "our DFT code", "charge": -2, "energy_eV": -0.78, "by_charge_with_fermi_level_at_valence_band_top_eV": {"−2": 0.09}}, "rev-vdW-DF2": {"program": "VASP, shifted towards our DFT code", "charge": -2, "energy_eV": -0.5}, "agreement": {"on_the_sign": "they agree", "spread_eV": 0.31, "spread_as_percent_of_the_mean_size": 44}}, "explaining_quantities": {"about": "These are for the first supercell, and the charges that came out stable, except those whose energy is only an estimate. Each functional relaxes from the last one's structure, and stops once it's predicted to gain under 8 meV more (16 in r²SCAN, after its first step), so distances may be a few hundredths of an Å off its own minimum, or still the last one's. One k-point can split bonds that should be equal, by as much as 6% for a soft centre in a narrow gap, and so a splitting of that size doesn't show a real distortion. A guest's move off its site may be false too. Orbitals are Kohn–Sham ones at the supercell's one k-point, which misses the band edges, and count from that functional's own valence-band top with no correction for the cell's charge, so they aren't transition levels. The nearest atoms needn't all be bonded.", "host_band_edges_on_r²SCAN+rVV10's_structure_with_the_mean_potentials_aligned": {"r²SCAN+rVV10": {"valence_band_top_eV": 0.0, "conduction_band_bottom_eV": 0.66}, "HSE06": {"valence_band_top_eV": -0.18, "conduction_band_bottom_eV": 0.66}}, "host_static_permittivity_in_r²SCAN_principal_values": [23.5, 102.9, 102.9], "r²SCAN+rVV10": {"moments_and_shares": "within VASP's atomic spheres", "nearest_atoms_of_the_replaced_atom_Å": {"Te": [3.05, 3.08, 3.11, 3.25, 3.27, 3.28]}, "by_charge": {"-2": {"nearest_atoms_Å": {"Te": [3.11, 3.12, 3.13, 3.22, 3.28, 3.28]}, "guest_off_its_site_Å": 0.03, "largest_move_of_a_host_atom_Å": 0.1, "the_cell's_moment_μB": 0, "highest_filled_orbital": {"eV": -0.27, "percent_on_the_guest": 0}, "lowest_empty_orbital": {"eV": 1.2, "percent_on_the_guest": 0}}}}, "HSE06": {"moments_and_shares": "Hirshfeld's and Voronoi's, in our DFT code", "nearest_atoms_of_the_replaced_atom_Å": {"Te": [3.05, 3.07, 3.09, 3.25, 3.27, 3.27]}, "by_charge": {"-2": {"nearest_atoms_Å": {"Te": [3.13, 3.14, 3.14, 3.24, 3.29, 3.29]}, "guest_off_its_site_Å": 0.02, "largest_move_of_a_host_atom_Å": 0.1, "the_cell's_moment_μB": 0, "highest_filled_orbital": {"eV": -0.27, "percent_on_the_guest": 1}, "lowest_empty_orbital": {"eV": 1.48, "percent_on_the_guest": 0}}}}, "DD-RSH-CAM": {"moments_and_shares": "Hirshfeld's and Voronoi's, in our DFT code", "nearest_atoms_of_the_replaced_atom_Å": {"Te": [3.05, 3.08, 3.11, 3.25, 3.27, 3.28]}, "by_charge": {"-2": {"nearest_atoms_Å": {"Te": [3.13, 3.14, 3.15, 3.23, 3.29, 3.29]}, "guest_off_its_site_Å": 0.02, "largest_move_of_a_host_atom_Å": 0.11, "the_cell's_moment_μB": 0, "highest_filled_orbital": {"eV": -0.29, "percent_on_the_guest": 1}, "lowest_empty_orbital": {"eV": 1.3, "percent_on_the_guest": 0}}}}}, "structure": {"host": {"relaxed_in": "r²SCAN+rVV10", "relaxed_by": "our DFT code", "cell": {"a": 4.395, "c": 31.38}, "sites": [["Bi", "6c", 0, 0, 0.3984], ["Te", "3a", 0, 0, 0], ["Te", "6c", 0, 0, 0.2137]], "starting_structure": "a measured one from the Crystallography Open Database"}, "defect_in_r²SCAN+rVV10": {"supercell_vectors_Å": [[-10.987, 3.806, 0.0], [-2.197, 6.344, -10.46], [-2.197, -8.881, -10.46]], "the_16_nearest_atoms_from_the_guest_by_charge_Å": {"-2": [["Te", -0.02, 2.53, 1.8], ["Te", 2.21, -1.33, 1.76], ["Te", -2.25, -1.33, 1.74], ["Te", -0.03, -2.5, -2.04], ["Te", 2.21, 1.31, -2.04], ["Te", -2.2, 1.31, -2.06], ["Bi", 2.12, 3.76, 0.08], ["Bi", -4.34, -0.03, 0.04], ["Bi", 2.2, -3.74, 0.05], ["Bi", -2.21, -3.74, 0.04], ["Bi", -2.16, 3.77, 0.09], ["Bi", 4.35, -0.05, 0.06], ["Bi", -2.18, -1.22, -4.06], ["Bi", 2.21, -1.23, -4.06], ["Bi", 0.0, 2.56, -4.07], ["Te", 0.02, -2.48, 4.6]]}}}, "notes": {"on all the methods": ["Charges from 0 to −2 were calculated, in a supercell of 50 atoms whose images lie 11.6 Å apart. There, at one mean-value k-point, away from Γ, VASP relaxed 24 defect structures with PBEsol, and then, with r²SCAN+rVV10, the best at each charge that the defect held. A relaxation stops, often at its first step in the second functional, once it is predicted to gain under 4 meV more in the first or 8 meV in the second (16 after its first step), and that gain is counted. One that runs out of steps may have up to 50 meV left. The size correction (after Kumagai and Oba) uses a static permittivity of 23 to 103 by axis. Of the structures in PBEsol, 4 began from random distortions, at a charge of −2. Where PBEsol left other forms near the best there, the lowest few were relaxed in r²SCAN+rVV10 too. That stage found no clearly lower state that is counted.", "No run was made at a positive charge, since the search stops where PBEsol shows no level of the defect's own for more holes, so such a state isn't ruled out.", "Only the nearest neighbours are listed, so longer bonds may be left out.", "Every value leaves out spin–orbit coupling, which in r²SCAN+rVV10 narrows the host's gap by 0.60 eV (88%).", "The host was relaxed with its symmetry kept. On a coarser k-mesh that both codes took, VASP's gap with the supercell's PAW files differs from our DFT code's in HSE06 by −0.060 eV (−7.1%), and in DD-RSH-CAM by −0.023 eV (−3.4%). The conduction-band bottom is set by our DFT code's gap, so depths below it from VASP's cells would change by as much against VASP's own.", "DD-RSH-CAM's share of exact exchange comes from the electronic permittivity in r²SCAN, and wasn't made self-consistent. Fitted to the screening in the random-phase approximation on r²SCAN's bands, its inverse range is 1.16 Å⁻¹.", "Spin–orbit coupling closes the host's gap in r²SCAN, or nearly does, and may invert its bands, so that gap's change may understate how far the edges move.", "The search can still miss a lower structure. In 91 settled defects of a random sample, twelve further random starting structures at each charge that they held lowered the least energy at some Fermi level by over 0.1 eV in 11, in r²SCAN's first supercell. The median of those falls was 0.4 eV (17% of the gap), and the largest 1.9 eV. Counting unstable charges too, 27 of 424 states fell by over 0.1 eV. This record's values include no such further random structures.", "To scale any error here, 0.1 eV is 12% of this crystal's gap in HSE06. The tests and other runs of ours that the methods' notes cite mostly used earlier builds of the programs."], "on r²SCAN+rVV10": ["Aligned by the mean electrostatic potential, HSE06's valence-band top lies 0.18 eV below r²SCAN+rVV10's, and its conduction-band bottom level with r²SCAN+rVV10's, whose gap is 0.66 eV with the supercell's settings. Unless it is said below, a deep level stays put while those edges move, so its depth changes by that edge's shift.", "With r²SCAN+rVV10, VASP also relaxed the states that are stable or nearly so in a larger supercell, of 95 atoms whose images lie 15.2 Å apart, and corrected them likewise. That changed their energies by −0.11 eV at −2. In that cell they and the perfect crystal were last relaxed with four k-points in place of one, which by itself changed their energies by up to 0.13 eV. The results include those changes, while the structures are the first cell's. Any other charge takes the change of the nearest one that was repeated. Counting from the valence-band top, the first cell alone gave (0/−1) shallow, under 0.01 eV from the valence-band top by a hydrogen-like model; (−1/−2) shallow, under 0.01 eV from the valence-band top by a hydrogen-like model. A still larger cell might move the formation energy by up to as much again, either way.", "The level (0/−1) is shallow: no deeper state of its hole was found by a search that began in PBEsol, and a hydrogen-like model with a calculated band mass of 0.22 free-electron masses binds it by under 0.01 eV. The level (−1/−2) is shallow: no deeper state of its hole was found by a search that began in PBEsol, and a hydrogen-like model with a calculated band mass of 0.22 free-electron masses binds it by under 0.01 eV.", "At a charge of −2, it has 6 Te at 3.11 to 3.28 Å, where Bi had 6 Te at 3.06 to 3.26 Å.", "At a charge of 0 it or the atoms near it can rearrange, but the best such structure that was found misses being stable by 0.53 eV where it comes nearest: it has 6 Te at 3.04 to 3.30 Å, where Bi had 6 Te at 3.06 to 3.26 Å, and lies 0.5 Å off the site, and 2 Te atoms have moved 0.8 Å off their sites, and two Te have formed a bond of 2.86 Å.", "With the Fermi level less than 0.22 eV below the conduction-band bottom its energy is below zero, so it would form until it had pushed the Fermi level back.", "The chemical potentials rest on energies at 0 K in r²SCAN+rVV10, by our DFT code, of the elements, the host and any competing phases, each relaxed within its symmetry and searched for lower magnetic states in small cells. Those phases were picked from lists of known and predicted crystals by earlier calculations and learned potentials' estimates, so one may have been missed. Unmeasured cells that seem to be only the host with a little of the guest weren't counted.", "The potentials depend on a compound of which our lists have no measured structure. If it isn't really so stable, the defect would usually cost less."], "on HSE06": ["Our DFT code then relaxed the perfect cell and three of the defect's structures in HSE06, on the same lattice but without dispersion forces. The perfect cell's atoms moved by up to 0.03 Å, which gained 0.03 eV, and the defect's structures were given the same moves beforehand. The valence-band top and the gap of 0.86 eV are HSE06's by our DFT code for the crystal's own cell, whose atoms were relaxed likewise, but on a k-mesh and with its symmetry kept. That widened the gap by 0.02 eV.", "At each structure's end our DFT code searched for a lower electronic state, with the net spin free. The atoms were held in that search, so it can miss a state that is lower only once they have moved. For the states that count it found none more than 0.03 eV lower.", "With r²SCAN+rVV10, VASP also relaxed the states that are stable or nearly so in a larger supercell, of 95 atoms whose images lie 15.2 Å apart, and corrected them likewise. That changed their energies by −0.11 eV at −2. In that cell they and the perfect crystal were last relaxed with four k-points in place of one, which by itself changed their energies by up to 0.13 eV. HSE06 wasn't run in that cell, and its energies at those charges are given the same changes. Any other charge takes the change of the nearest one that was repeated.", "As the Fermi level rises through the gap, the defect's charge goes from 0 to −1, then −2. (0/−1) is shallow: no deeper state of its hole was found, and a hydrogen-like model with a calculated band mass of 0.22 free-electron masses binds it by under 0.01 eV. (−1/−2) is shallow: no deeper state of its hole was found, and a hydrogen-like model with a calculated band mass of 0.22 free-electron masses binds it by under 0.01 eV. No positive state was found to be stable in the gap.", "Counting from the valence-band top, the study from r²SCAN+rVV10's energies, in HSE06's gap of 0.84 eV on r²SCAN's structure, has (0/−1) shallow, under 0.01 eV from the valence-band top by a hydrogen-like model; (−1/−2) shallow, under 0.01 eV from the valence-band top by a hydrogen-like model.", "At a charge of −2, it has 6 Te at 3.13 to 3.29 Å, where Bi had 6 Te at 3.05 to 3.25 Å.", "At a charge of 0 it can rearrange, but the best such structure that was found misses being stable by 0.38 eV where it comes nearest: it has 6 Te at 3.04 to 3.30 Å, where Bi had 6 Te at 3.05 to 3.25 Å, and lies 0.5 Å off the site, and 2 Te atoms have moved 0.8 Å off their sites, and two Te have formed a bond of 2.80 Å.", "In HSE06 some of the charge is in a band at a charge of −1, so that state is left out.", "The defect's own relaxation in HSE06 gained 0.04 eV at 0 and 0.01 eV at −2.", "These further numbers aren't settled. A state at a charge of −1 isn't counted, since some of the charge is in a band. If it is counted, then by HSE06's own states, at 0, −1 and −2, (−1/−2) lies 0.15 eV inside the valence band. The energy of so spread a hole depends on the cell. At its one k-point, the perfect crystal's highest filled level lies 0.29 eV below the valence-band top, and the hole gains up to 0.07 eV by exchange with itself.", "A shallow level's depth isn't the hybrid's own, since the model takes the mass and permittivity that the study in r²SCAN used."], "on DD-RSH-CAM": ["Our DFT code then relaxed the perfect cell and three of the defect's structures in DD-RSH-CAM, on the same lattice but without dispersion forces. The perfect cell's atoms hardly moved. The valence-band top and the gap of 0.70 eV are DD-RSH-CAM's by our DFT code for the crystal's own cell, whose atoms were relaxed likewise, but on a k-mesh and with its symmetry kept. That hardly changed the gap. DD-RSH-CAM's share of exact exchange falls from 100% at short range to 4% at long range, which is the inverse of the crystal's electronic permittivity, and is half way between at 0.4 Å.", "At each structure's end our DFT code searched for a lower electronic state, with the net spin free. The atoms were held in that search, so it can miss a state that is lower only once they have moved. For the states that count it found none more than 0.03 eV lower.", "With r²SCAN+rVV10, VASP also relaxed the states that are stable or nearly so in a larger supercell, of 95 atoms whose images lie 15.2 Å apart, and corrected them likewise. That changed their energies by −0.11 eV at −2. In that cell they and the perfect crystal were last relaxed with four k-points in place of one, which by itself changed their energies by up to 0.13 eV. DD-RSH-CAM wasn't run in that cell, and its energies at those charges are given the same changes. Any other charge takes the change of the nearest one that was repeated.", "As the Fermi level rises through the gap, the defect's charge goes from 0 to −1, then −2. (0/−1) is shallow: no deeper state of its hole was found, and a hydrogen-like model with a calculated band mass of 0.22 free-electron masses binds it by under 0.01 eV. (−1/−2) is shallow: no deeper state of its hole was found, and a hydrogen-like model with a calculated band mass of 0.22 free-electron masses binds it by under 0.01 eV. No positive state was found to be stable in the gap.", "Counting from the valence-band top, the study from r²SCAN+rVV10's energies, in HSE06's gap of 0.8 eV, has (0/−1) shallow, under 0.01 eV from the valence-band top by a hydrogen-like model; (−1/−2) shallow, under 0.01 eV from the valence-band top by a hydrogen-like model.", "At a charge of −2, it has 6 Te at 3.13 to 3.29 Å, where Bi had 6 Te at 3.06 to 3.26 Å.", "At a charge of 0 it can rearrange, but the best such structure that was found misses being stable by 0.65 eV where it comes nearest: it has 6 Te at 3.04 to 3.30 Å, where Bi had 6 Te at 3.06 to 3.26 Å, and lies 0.5 Å off the site, and 2 Te atoms have moved 0.8 Å off their sites, and two Te have formed a bond of 2.82 Å.", "In DD-RSH-CAM some of the charge is in a band at a charge of −1, so that state is left out.", "The defect's own relaxation in DD-RSH-CAM gained 0.01 eV at 0 and 0.01 eV at −2.", "These further numbers aren't settled. A state at a charge of −1 isn't counted, since some of the charge is in a band. If it is counted, then by DD-RSH-CAM's own states, at 0, −1 and −2, (−1/−2) lies 0.19 eV inside the valence band. The energy of so spread a hole depends on the cell. At its one k-point, the perfect crystal's highest filled level lies 0.32 eV below the valence-band top, and the hole gains up to 0.07 eV by exchange with itself.", "A shallow level's depth isn't the hybrid's own, since the model takes the mass and permittivity that the study in r²SCAN used."]}, "run_times": ["HSE06 single point, with a search for lower states, in our DFT code (50 atoms): 454 s on 8 vCPUs (Intel Xeon).", "HSE06 relaxation, with a search for lower states, in our DFT code, 4 runs (50 atoms): 214 to 827 s each on 8 vCPUs (AMD EPYC, Intel Xeon).", "HSE06 band edges of the host in our DFT code, 2 runs (5 atoms): 8 to 13 s each on 16 vCPUs (AMD EPYC, Intel Xeon).", "HSE06 relaxation of the host's own cell in our DFT code (5 atoms): 56 s on 8 vCPUs (Intel Xeon).", "DD-RSH-CAM single point, with a search for lower states, in our DFT code (50 atoms): 578 s on 8 vCPUs (Intel Xeon).", "DD-RSH-CAM relaxation, with a search for lower states, in our DFT code, 4 runs (50 atoms): 166 to 513 s each on 8 vCPUs (AMD EPYC, Intel Xeon).", "DD-RSH-CAM band edges of the host in our DFT code (5 atoms): 8 s on 16 vCPUs (AMD EPYC).", "DD-RSH-CAM relaxation of the host's own cell in our DFT code (5 atoms): 15 s on 8 vCPUs (AMD EPYC).", "HSE06 single point of a reference in our DFT code, 2 runs (1 to 2 atoms): 14 to 16 s each on 8 vCPUs (AMD EPYC).", "r²SCAN+rVV10 single point, with a search for lower states, in our DFT code, 2 runs (50 atoms): 41 to 136 s each on 8 vCPUs (AMD EPYC, Intel Xeon).", "r²SCAN+rVV10 single point of a reference in our DFT code, 2 runs (1 to 2 atoms): 6 to 8 s each on 8 vCPUs (Intel Xeon)."]}